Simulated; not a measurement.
{"formula": "NdOs4Sb12", "space_group": "Im-3", "property": "orbital make-up of the electronic states", "method": {"name": "r²SCAN, with Löwdin's projections of the states", "program": "our DFT code", "known_error": "In our tests on 61 crystals, our DFT code and VASP agreed within 0.05 eV on a centre and 1 point on a share nine times in ten, but another choice of orbitals often changes a share by 10 to 60% of itself, and typically moves a centre by 0.1 eV, or by 0.3 for an early metal's d and 0.7 for a metal's p."}, "notes": ["Our DFT code projects the states on free atoms' orbitals, made orthogonal by Löwdin's method, and our own script averages over energy, so counts and shares are approximate.", "A shell's centre is the mean energy of the middle 80% of its filled states, over all its element's atoms, and its marks are the means around their 10% and 90% points. Its count includes its share of the bonds, so a formally empty shell has one too.", "Energies are from the Fermi level, and states are counted down to −12 eV, or −17 for Nd 5d, Sb 5s and Sb 5p. A shell may have gaps between its marks, so its centre is a mean and needn't be a level. Weight in a distant band can pull a mark far out, and the centre too.", "Densities of states are of both spins, and are converged to about 5%, except beside narrow peaks and in dips. Those at the Fermi level are averaged over about 0.1 eV, so beside a steep edge they take in its tail.", "The rest of the states lies in shells that aren't named, such as most elements' outer s, or in no orbital, as between the atoms. Most metals' empty p shells aren't projected on, so their neighbours' counts and shares take in part of that weight.", "The d shell of Nd is wide enough to take in part of the neighbours' states, so its weight in the filled states and at the Fermi level can be too high.", "These states are calculated without spin–orbit coupling, which would split Os 5d and Sb 5p.", "The remaining notes are on the crystal's structure and ground state.", "Nd is calculated as trivalent, with its 4f electrons held in the core, so their moment and levels are left out. Its PAW file is pslibrary's, regenerated with an added f projector that was set by agreement with VASP.", "The ground state's values with spin–orbit coupling are our DFT code's without it, plus the changes that VASP finds in r²SCAN, since our DFT code can't add it with our PAW files that hold 4f electrons in the core."], "values": {"filled_shells": {"Nd 5d": {"electrons_per_atom": 2.1, "centre_eV": -2.57, "lower_mark_eV": null, "upper_mark_eV": -0.4}, "Os 5d": {"electrons_per_atom": 7.3, "centre_eV": -1.99, "lower_mark_eV": -4.8, "upper_mark_eV": -0.4}, "Sb 5s": {"electrons_per_atom": 1.7, "centre_eV": -9.09, "lower_mark_eV": -11.2, "upper_mark_eV": -4.6}, "Sb 5p": {"electrons_per_atom": 3.2, "centre_eV": -2.87, "lower_mark_eV": -6.6, "upper_mark_eV": -0.5}}, "states_at_the_fermi_level_per_eV_per_atom": 0.59, "mean_states_per_eV_per_atom_in_ranges_from_the_fermi_level": {"−1.5 to 0 eV": 1.01, "−0.3 to 0 eV": 1.09, "0 to 0.3 eV": 0.19, "0 to 1.5 eV": 0.16}, "shares_at_the_fermi_level_percent": {"Sb 5p": 56, "Os 5d": 36, "Nd 5d": 2, "Sb 5s": 1, "the rest": 4}, "states_at_the_fermi_level_per_eV_per_atom_of_its_element": {"Nd 5d": 0.16, "Os 5d": 0.9, "Sb 5s": 0.012, "Sb 5p": 0.47}}, "structure": {"cell": {"a": 9.362}, "sites": [["Nd", "2a", 0, 0, 0], ["Os", "8c", 0.25, 0.25, 0.25], ["Sb", "24g", 0, 0.1565, 0.3396]], "relaxed_in": "r²SCAN", "starting_structure": "a calculated one from the Materials Project"}, "ground_state": {"method": "r²SCAN", "program": "our DFT code", "energy_above_hull_meV_per_atom": 0, "magnetic_order_without_4f_moments": "none"}, "notes_on_the_results": {"notes": ["Part of Nd 5d lies far down, among the s bands, which pull its lower mark down to −8.3 eV, so that isn't given as a value.", "Within 1.5 eV of the Fermi level the density of states, per eV and atom and averaged over about 0.1 eV, is highest (1.31) at −1.10 eV. Unaveraged, it is under 0.002, as in a gap or a very light band, from about +0.50 to +1.05 eV.", "The remaining notes are on the crystal's structure and ground state.", "The ground state's Fermi level lies about 0.6 eV below a gap of about 0.4 eV, with 1 hole between them for every 17 atoms."]}, "run_times": {"this_property": ["Our DFT code, r²SCAN single point with density of states (17 atoms, 6×6×6 k-mesh, 10×10×10 k-mesh for the density of states): 35 s on 16 vCPUs (AMD EPYC)."]}}